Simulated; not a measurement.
{"formula": "AgGaSeS", "space_group": "I2_12_12_1", "property": "surface energy and band edges", "of": {"face": "(0 1 1)", "terminations": ["Ag, with Se at 0.55 Å beneath it as cut", "S, with Ga at 0.42 Å beneath it as cut"]}, "method": {"name": "r²SCAN on a slab, with HSE06 for the band edges that are marked so", "program": "dft", "known_error": "In our tests on ten faces, ionisation energies were on average 0.4 eV off in HSE06 and 0.8 in r²SCAN, and up to 1.1 and 1.7 too low (MgO), and seven faces' affinities 0.3 and 0.4 eV off on average, and up to 0.9 and 1.2; the surface energy is untested."}, "notes": ["The cut breaks 5.7 Ag–S (2.55 Å), 2.8 Ag–Se (2.67 Å) and 2.8 Ga–Se (2.41 Å) bonds per nm², for the two new faces together.", "The slab's two sides differ, so its energy and stress are their means, and any pair of numbers is in the order of the terminations.", "The slab is bare and stoichiometric. A learned potential (PET-OMat) chose its cut and starting positions, from which r²SCAN relaxed it, with its middle held. A reconstruction may have been missed.", "The remaining notes are on the crystal's structure and ground state.", "r²SCAN puts Cu's and Ag's filled d levels too high, so such a compound's gap is typically 0.6 to 1.1 eV too narrow, and can close."], "caution": "Some of these results are doubtful; see the notes after them.", "structure": {"cell": {"a": 5.767, "b": 5.989, "c": 10.694}, "sites": [["Ag", "4c", 0, 0.25, 0.1056], ["Ga", "4c", 0, 0.25, 0.6229], ["Se", "4a", 0.2736, 0, 0.25], ["S", "4b", 0.25, 0.5467, 0]], "relaxed_in": "r²SCAN", "starting_structure": "a calculated one from the Open Quantum Materials Database", "slab": {"atoms": 32, "thickness_A": 20.9, "surface_cell": {"a": 5.77, "b": 6.77, "gamma": 64.8}}}, "values": {"mean_surface_energy_J_per_m2": 0.39, "ionisation_energy_eV": [5.6, 6.0], "electron_affinity_eV": [4.35, 4.75], "ionisation_energy_hse06_eV": [6.0, 6.42], "electron_affinity_hse06_eV": [4.13, 4.55], "mean_tensile_surface_stress_averaged_over_directions_N_per_m": 0.0, "outer_atoms_move_out_from_slab_middle_A": [{"Ag": -0.8}, {"S": -0.12}]}, "ground_state": {"method": "r²SCAN", "program": "dft", "energy_above_hull_meV_per_atom": 4, "magnetic_order": "none"}, "notes_on_the_results": {"notes": ["Relaxing moves Ag atoms by up to 1.2 Å, so the values are of a face that has rearranged, and may no longer end as it was cut."]}, "run_times": {"this_property": ["The learned potential PET-OMat, first guess at the structure, which DFT may not use (8 atoms): 13 s on 4 vCPUs (Intel Xeon).", "The learned potential PET-OMat, screening and relaxations of candidate slabs, 3 runs (at most 128 atoms): from 42 s (1 face) to 6.8 min (14 faces) on 16 vCPUs, summing to 8.4 min.", "r²SCAN single point, 8 runs (cell with vacuum): from 18 s (24 atoms, 12 k-points) to 32 s (40 atoms, 9 k-points) on 16 vCPUs (AMD EPYC), summing to 3.2 min.", "r²SCAN single point, 7 runs: from 7 s (8 atoms, 54 k-points) to 50 s (24 atoms, 9 k-points, cell with vacuum) on 4 vCPUs (AMD EPYC), summing to 2.5 min.", "r²SCAN relaxation in a fixed cell, 6 runs (9 k-points, cell with vacuum): from 23 s (24 atoms, 5 steps) to 46 s (40 atoms, 5 steps) on 16 vCPUs (AMD EPYC), summing to 3.3 min.", "r²SCAN single point with band energies, 3 runs (cell with vacuum): from 53 s (32 atoms, 12 k-points, bands at 29 k-points) to 56 s (40 atoms, 9 k-points, bands at 20 k-points) on 16 vCPUs (AMD EPYC), summing to 2.7 min.", "r²SCAN single point with band energies, 2 runs (8 atoms, bands at 1 k-point): 6 s (48 k-points) and 8 s (75 k-points) on 4 vCPUs (AMD EPYC).", "HSE06 single point with band energies (8 atoms, 75 k-points, bands at 3 k-points): 32 s on 16 vCPUs (AMD EPYC).", "HSE06 single point, 3 runs (24 atoms, cell with vacuum): from 3.8 min to 5.9 min (both of those: 6 k-points) on 16 vCPUs (AMD EPYC), summing to 14 min.", "Together these used 8.9 vCPU-hours.", "These runs were for 3 cuts of its faces together."]}}